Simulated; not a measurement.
{"formula": "RbAg2BiBr6", "space_group": "R3", "property": "Bader charges", "method": {"name": "r²SCAN+rVV10, with Bader's analysis of the density", "program": "our DFT code", "known_error": "In our tests on over 100 crystals, our DFT code's and VASP's mean charges of an element differed by 0.01 e in the median, and by about 0.3 e at most, in perchlorates, where our DFT code's match a calculation with all the electrons."}, "notes": ["A Bader charge is not an oxidation state: in a salt it's usually smaller, and in an alloy it also counts how the atoms share the space.", "Our own script averages the atoms' charges, and gives any maximum of the density on a bond between two like atoms of a non-metal or metalloid to those atoms.", "The values leave out spin–orbit coupling.", "The remaining notes are on the crystal's structure and ground state.", "r²SCAN+rVV10 puts Cu's and Ag's filled d levels too high, so such a compound's gap is typically 1 to 2 eV too narrow, and can close.", "With spin–orbit coupling a gap in r²SCAN+rVV10 is usually too narrow, so it needn't be nearer the real one than the gap without."], "structure": {"cell": {"a": 7.425, "c": 20.031}, "sites": [["Rb", "3a", 0, 0, 0], ["Ag", "3a", 0, 0, 0.1981], ["Ag", "3a", 0, 0, 0.7232], ["Bi", "3a", 0, 0, 0.5318], ["Br", "9b", 0.0034, 0.3466, 0.4597], ["Br", "9b", 0.0991, 0.7606, 0.2889]], "relaxed_in": "r²SCAN+rVV10", "starting_structure": "a calculated one from the Alexandria database"}, "values": {"mean_charges_e": {"Rb": 0.86, "Ag": 0.53, "Bi": 1.52, "Br": -0.57}, "mean_basin_volumes_Å3": {"Rb": 28.9, "Ag": 20.5, "Bi": 22.9, "Br": 37.0}}, "ground_state": {"method": "r²SCAN+rVV10", "program": "our DFT code", "energy_above_hull_meV_per_atom": 35, "magnetic_order": "none"}, "run_times": {"this_property": ["Our DFT code, r²SCAN+rVV10 single point with Bader charges (10 atoms, 5×5×5 k-mesh): 64 s on 4 vCPUs (Intel Xeon)."]}}